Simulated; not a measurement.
{"formula": "MgIn4SnSe8", "space_group": "R3m", "property": "Mössbauer parameters", "of": {"nucleus": "119Sn"}, "method": {"name": "r²SCAN+rVV10", "program": "dft", "known_error": "In our tests its isomer shifts missed 27 measured ones by 0.12 mm/s on average, and its splittings were typically a quarter off, and too large for tin(II)."}, "notes": ["The parameters are for atoms at rest. Velocities are for the γ ray of 23.87 keV. The splitting has the sign of eQVzz, for the excited level's tabulated quadrupole moment Q of −132 mb (Stone, IAEA, INDC(NDS)-0833, 2021).", "The isomer shift is against CaSnO₃ or SnO₂, from the density at the nucleus by a straight line that is fitted to the measured shifts of 27 sites. How well it ranks similar crystals hasn't been tested.", "Spin–orbit coupling is left out, which can move the gradients at and beside In and Sn. In our tests it moved some heavy elements' by next to nothing, and Bi's in Bi₂Se₃ by over half."], "values": {"sites": {"Sn": {"isomer_shift_mm_per_s": 3.62, "quadrupole_splitting_mm_per_s": 0.14, "Vzz_1e21_V_per_m2": -1.69, "asymmetry": 0, "Vzz_axis": "along c"}}}, "structure": {"cell": {"a": 8.138, "c": 19.693}, "sites": [["Mg", "3a", 0, 0, 0], ["In", "3a", 0, 0, 0.2416], ["In", "9b", 0.17, 0.83, 0.4549], ["Sn", "3a", 0, 0, 0.6271], ["Se", "3a", 0, 0, 0.3793], ["Se", "3a", 0, 0, 0.8666], ["Se", "9b", 0.1627, 0.8373, 0.7134], ["Se", "9b", 0.1756, 0.8244, 0.2001]], "relaxed_in": "r²SCAN+rVV10", "starting_structure": "a calculated one from the Alexandria database"}, "ground_state": {"method": "r²SCAN+rVV10", "program": "dft", "energy_above_hull_meV_per_atom": 66, "magnetic_order": "none"}, "notes_on_the_results": {"notes": ["By Löwdin's projections, Sn's valence shell holds 1.82 s and 1.76 p electrons, of which the p orbital along the axis of Vzz holds 0.59 electrons, and the two across it 0.59 each on average. These counts move charge from anions to cations, so they compare only between sites with like neighbours, and to about 0.03 electron. In our tests an imbalance of under 0.2 electron followed the gradient poorly. In a few test crystals an s electron was worth about +3.6 mm/s of shift, and a p electron −0.4."]}, "run_times": {"this_property": ["r²SCAN+rVV10 single point with electric field gradients, 2 runs (14 atoms): 26 s (6×6×6 k-mesh) and 34 s (8×8×8 k-mesh) on 16 vCPUs (AMD EPYC).", "r²SCAN+rVV10 single point (14 atoms, 6×6×6 k-mesh): 19 s on 16 vCPUs (AMD EPYC).", "Together these used 21 vCPU-minutes."]}}